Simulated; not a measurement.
{"formula": "Dy2O3", "space_group": "Ia-3", "property": "point defect", "of": {"defect": "interstitial Co"}, "method": {"name": "DD-RSH-CAM supercell at one k-point, with the atoms relaxed from where r²SCAN left them after a search in PBEsol, and corrected for its size, with r²SCAN's changes of energy in a larger supercell of 160 atoms", "program": "VASP 6.6.1, with our DFT code for the band gap and the permittivities, and pydefect 0.10.1 for the correction", "known_error": "Only four levels of V to Ni in semiconductors were checked, which were 0.5 eV from measured ones on average and up to 1.2; those tests had no larger supercell and no relaxation in the hybrid. This method failed a later check on impurities of many sorts, though it would have passed without the cases in Ge. It missed 6 of 24 measured levels, and we allowed at most a fifth. With each missed one put at a band edge, it was off by 19% of the gap on average, and a guess of mid-gap by 28%. That leaves out 82 more, which it hadn't settled or hadn't been run for. Of the 17 in hosts other than Ge it missed 3, and was off by 14%, against that guess's 25%."}, "notes": ["No charge more positive than +4 was calculated, though it may reach one, so a level may be missing. Only its likeliest places were calculated, so a lower one may have been missed. Only the nearest neighbours are listed, so longer bonds may be left out.", "In our tests on nine oxides of Zn, Cd or main-group metals, DD-RSH-CAM's gap was always wider than the measured one, by 0.7 eV on average. So this gap may be too wide, and levels may lie nearer one edge or both than is given.", "The remaining notes are on the crystal's structure and ground state.", "Dy is calculated as trivalent, with its 4f electrons held in the core, so their moment and levels are left out. Its PAW file is pslibrary's, regenerated with an added f projector that was set by agreement with VASP.", "The gap in r²SCAN is usually too narrow, but the 4f levels that are left out, above all Pr's and Tb's, can really lie inside a wide gap, and make the real one narrower still."], "caution": "Some of these results are doubtful; see the notes after them.", "values": {"host_band_gap_eV": 6.91, "stable_charges": null, "transition_levels": [{"charges": "+4/+2", "above_valence_band_eV": null, "below_conduction_band_eV": null}, {"charges": "+2/+1", "above_valence_band_eV": null, "below_conduction_band_eV": null}, {"charges": "+1/0", "above_valence_band_eV": null, "below_conduction_band_eV": null}]}, "structure": {"cell": {"a": 10.598}, "sites": [["Dy", "8a", 0, 0, 0], ["Dy", "24d", 0.2825, 0, 0.25], ["O", "48e", 0.0986, 0.141, 0.6295]], "relaxed_in": "r²SCAN", "starting_structure": "a calculated one from the Materials Project"}, "ground_state": {"method": "r²SCAN", "program": "our DFT code", "energy_above_hull_meV_per_atom": 0, "magnetic_order_without_4f_moments": "none"}, "notes_on_the_results": {"notes": ["Charges from +4 to −1 were calculated, in a supercell of 80 atoms whose images lie 10.6 Å apart. There, at one mean-value k-point, away from Γ, VASP relaxed 30 defect structures with PBEsol, and then, with r²SCAN, the best at each charge that the defect held. A relaxation stops, often at its first step in the second functional, once it is predicted to gain under 4 meV more in the first or 8 meV in the second, and that gain is counted. One that runs out of steps may have up to 50 meV left. The size correction (after Kumagai and Oba) uses a static permittivity of 12.8.", "VASP then relaxed the perfect cell and six of the defect's structures in DD-RSH-CAM, on the same lattice. The perfect cell's atoms moved by up to 0.02 Å, which gained 0.08 eV, and the defect's structures were given the same moves beforehand. The valence-band top is the perfect cell's highest level, moved by r²SCAN's step from its k-point to the true top. The gap of 6.91 eV is DD-RSH-CAM's by our DFT code on r²SCAN's structure, plus the 0.02 eV by which relaxing widened it at the cell's k-point. The 4f electrons of Dy are held in the core, so any band edge, level or trapping that they would bring is left out. DD-RSH-CAM's share of exact exchange falls from 100% at short range to 26% at long range, which is the inverse of the crystal's electronic permittivity, and is half way between at 0.4 Å.", "At a charge of +3 it was run only without spin, between two states that have spin. So a lower state there may have been missed, and the level that skips it isn't settled.", "With r²SCAN, VASP also relaxed the states that are stable or nearly so in a larger supercell, of 160 atoms whose images lie 15.0 Å apart, and corrected them likewise. That changed their energies by +0.22 eV at +4, +0.10 eV at +3, +0.04 eV at +2, 0.00 eV at +1, −0.02 eV at 0 and −0.02 eV at −1. DD-RSH-CAM wasn't run in that cell, and its energies at those charges are given the same changes. A still larger cell might move a level by up to as much again, either way.", "As the Fermi level rises through the gap, the defect's charge seems to go from +4 to +2, then +1, then 0. (+4/+2) isn't settled, and came out 0.73 eV above the valence-band top and 6.18 eV below the conduction-band bottom. It takes more than one electron at once (negative U), and there the charge +3 lies 0.39 eV higher. (+2/+1) isn't settled, and came out 5.38 eV above the valence-band top and 1.53 eV below the conduction-band bottom. (+1/0) isn't settled, and came out 5.95 eV above the valence-band top and 0.96 eV below the conduction-band bottom. No negative state was found to be stable in the gap.", "Counting from the valence-band top, the study from r²SCAN's energies, in HSE06's gap of 5.5 eV, has (+4/+3) at 0.13 eV; (+3/+2) at 1.22 eV; (+2/+1) at 2.78 eV; (+1/0) at 4.20 eV; (0/−1) at 4.56 eV. That puts (+4/+3) 5.35 eV, (+3/+2) 4.26 eV, (+2/+1) 2.70 eV, (+1/0) 1.28 eV and (0/−1) 0.92 eV below HSE06's conduction-band bottom.", "At a charge of +4, with one unpaired electron and 59% of the atoms' spin on one Co, it has 6 O at 2.01 to 2.11 Å. At a charge of +2, with three unpaired electrons and 90% of the atoms' spin on one Co, it has 6 O at 2.16 Å. At a charge of +1, with two unpaired electrons and 92% of the atoms' spin on one Co, it has 3 O at 1.94 to 2.03 Å. At a charge of 0, with one unpaired electron and 75% of the atoms' spin on one Co, it has 3 O at 1.95 to 2.15 Å.", "At a charge of −1 it can rearrange, but the best such structure that was found misses being stable by 0.63 eV where it comes nearest: it has 2 O at 1.83 Å.", "The defect's own relaxation in DD-RSH-CAM gained 0.38 eV at +4, 0.18 eV at +3, 0.03 eV at +2, 0.04 eV at +1, 0.52 eV at 0 and 0.23 eV at −1.", "The following capture's numbers are only for information, and aren't settled, since its level isn't. At a charge of +1 the defect can capture a hole from the valence-band top, which frees 5.38 eV. The atoms then rearrange, by 30.1 amu^½ Å in mass-weighted distance, and give 1.71 eV to phonons, so the emission peaks at 3.68 eV. Of that relaxation, 0.44 eV is the correction for the cell's size, mostly for the ions' polarisation beyond it. The motion and its forces are only those within the cell. An atom moves by 1.5 Å or more, so that distance is too long if a like site lies nearer. By the forces that set off that motion, the phonons' mean energy is 46 meV, and so the Huang–Rhys factor is 37. That makes the band 0.66 eV wide at half its height in the cold, and 0.78 eV at 300 K. The two states' parabolas cross 2.0 eV up, which is the classical barrier to capture without light. Any error in DD-RSH-CAM's gap passes into these energies.", "Where Co has a partly filled d or f shell, its levels are less sure, since its starting structures and spins come from semilocal functionals, and a hybrid too can misplace such a shell. At a charge of +4 the host's own atoms have taken moments in the hybrid, which the runs without spin lack. That can make it far too stable, so these levels and energies can't be trusted.", "The functionals r²SCAN and HSE06 agree that this defect can turn positive (a donor level) or negative (an acceptor level), but not on its charges: in r²SCAN it is stable at a charge of +4, +3, +2, +1, 0 and −1; in HSE06 at +3, +2, +1, 0 and −1. A level counts here however deep it is, and needn't dope the crystal. The defect has no settled list of charges in DD-RSH-CAM. Of the levels that can be compared, (+3/+2) differs most: r²SCAN and HSE06 put it 22% and 13% of the way up their gaps, and differ by 9% of the gap. Levels that aren't settled in DD-RSH-CAM are left out of this comparison, and the functionals may differ more on those. These results aren't independent: each hybrid starts from r²SCAN's structures and spins and tries no other charge, and r²SCAN takes HSE06's band edges.", "Across a series of dopants between the atoms in this crystal, r²SCAN, HSE06 and DD-RSH-CAM mostly agree on the trend of the levels that all three give as values. Among 8 dopants, 32 pairs of those levels have the same charges and lie at least 5% of the gap apart in some functional, and all three put 27 of these pairs in the same order. That leaves out any level that one of them doesn't settle, on which they may agree less. On whether a dopant can turn positive, negative, both or neither anywhere in the gap, they agree for 7 of the 7 whose stable charges all three give.", "The remaining notes are on the crystal's structure and ground state.", "Only estimates put some other structures of this formula higher, so one may still be lower. They rest partly on a stored DFT result in VASP's r²SCAN+rVV10, shifted by a fit to the scale of our DFT code's r²SCAN, and partly on a structure that a learned potential relaxed, and DFT didn't."]}, "run_times": {"this_property": ["Our DFT code, r²SCAN DFPT permittivity and Born charges with their ground state (40 atoms, 3×3×3 k-mesh): 87 s on 16 vCPUs (AMD EPYC).", "Our DFT code, RPA@r²SCAN dielectric matrix at one q-point with its ground state (40 atoms, 1 k-point, 2,483 empty bands, 100 eV screening cutoff): 50 s on 16 vCPUs (AMD EPYC).", "Our DFT code, DD-RSH-CAM single point (40 atoms, 2×2×2 k-mesh): 90 s on 16 vCPUs (AMD EPYC).", "Our DFT code, DD-RSH-CAM's screened stand-in single point with band energies (40 atoms, 2×2×2 k-mesh, bands at 2 k-points): 3.1 min on 16 vCPUs (AMD EPYC).", "Our DFT code, r²SCAN single point (40 atoms, 3×3×3 k-mesh): 10 s on 4 vCPUs (AMD EPYC).", "Our DFT code, HSE06 single point with band energies (40 atoms, 2×2×2 k-mesh, bands at 2 k-points): 2.6 min on 16 vCPUs (AMD EPYC).", "Our DFT code, r²SCAN single point with band energies (40 atoms, 32 k-points, bands at 4 k-points): 18 s on 4 vCPUs (AMD EPYC).", "Our DFT code, r²SCAN DFPT Γ-point phonons, permittivity and Born charges with their ground state (40 atoms, 3×3×3 k-mesh): 9.3 min on 16 vCPUs (AMD EPYC).", "pydefect, finite-size charge corrections, 47 runs: 1 to 3 s each on 4 vCPUs, summing to 1.8 min.", "Its runs, timed or not, include those on the perfect crystal, and the semilocal search for the defect's structures."]}}